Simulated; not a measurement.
{"material": "amorphous SiO₂/largely crystalline HfO₂ with an oxide layer of Tc, at 10.9×10¹⁴ cations/cm²", "family": "thinner and thicker dipole layers between amorphous silica and largely crystalline hafnia", "design": {"dopant": "Tc", "codopant": null, "share": 50, "cations": 12}, "added_cations_1e14_per_cm2": {"Tc": 10.88}, "method": "Learned potentials made this structure. NEP89 quenched the two films, and PET-MAD relaxed them, and then, with every mass set to 25 u, melted the middle of the stack at 5000 K, held it at 3200 K for 4.5 ps, cooled it to 1400 K in 9 ps and then to 100 K, and relaxed it. r²SCAN at 500 eV (PAW, Γ point, dipole correction) then relaxed it for up to 12 steps, towards 0.12 eV/Å. Atoms tagged 0 stayed where the potentials put them, and those tagged 2 moved as one body. The undoped stacks' and crystalline oxides' values were calculated beforehand in the DFT code, with the same PAW files. A threshold shift is the vacuum step of a blank, which is the same stack with a layer of HfO₂, less this stack's. In trials with Tc alone, at eight cations a cell, no chain of bonds joined the silica to the hafnia in 8 of 11 cells. The shift of such a cell is that of two separate faces with the oxide between them, and not of a bonded gate stack. The blank's layer has as many cations as this one. What HSE06 adds to the blank is taken from a blank with eight. No cell was tested for whether bonds still join the silica to the hafnia.", "check_against_measurements": "At this dose the method failed its check. With La, Al and Y, mean shifts from the blank were 0.37 V off, where predicting no shift gives 0.29, though the three came out in the measured order. From the stack with no layer, which wasn't the check's zero, they were 0.20 V off. The measured values were interpolated or scaled from other doses, and the other elements and quantities are unchecked at this one. No measured shift was compared for Tc.", "limits": "There is no silicon channel, gate metal or fixed charge, and the layer was put at the interface by hand. The potentials have no explicit long-range electrostatics. PET-MAD's energies favour large dipoles more than r²SCAN's do, so it probably exaggerates differences between layers. The slab's free faces can set its gap. The melt's height is fixed by an assumed volume for each oxide, which the added thickness mostly repeats.", "note": "This is one small glass. Its step scatters from glass to glass by 0.6 to 1.2 V, depending on the layer, so only the mean of many is a prediction. A state's shares are as the DFT code divides it among the atoms, and another division would give other shares.", "zero_of_the_shifts": "The blank only adds HfO₂ to HfO₂, which should shift nothing, yet its vacuum step lies 0.41 ± 0.05 V from that of the stack with no layer, for an unknown cause. So the zero of these shifts is unsure by about that much, and those from the blank were mostly more negative than the measured ones.", "r2SCAN": {"vacuum_step_hafnia_less_silica_eV": -3.144, "slab_gap_eV": 0.474, "highest_filled_state_shares": {"O": 0.97, "Si": 0.03, "Hf": 0.0, "Tc": 0.0}, "lowest_empty_state_shares": {"O": 0.47, "Si": 0.0, "Hf": 0.03, "Tc": 0.5}, "threshold_shift_V": 1.213, "largest_force_left_eV_per_angstrom": 0.788, "dopants": {"Tc": {"effective_coordination_number": 3.91, "oxygen_bond_angstrom": 1.72, "share_of_its_oxygens_on_Si": 0.0, "share_of_its_oxygens_on_Hf": 0.3}}, "Si_O_Si_bridges": 48, "oxygens_on_one_Si": 0, "O_O_bonds": 0}, "structure_from_the_learned_potentials": {"cell_angstrom": [10.5, 10.5, 35.0], "elements": "O O O Si O Si O Si O O O Si Si O Si O Si O O Si O O O Si Si O O O Si Si O Si O Si O Si O Si O Si O O Si O Si O O O O Si O O O O O O O O O O Si O Si O Si O O O O O Si O O O O O Hf O Hf Hf Hf Hf O O O O Hf O O Hf O O Hf O O Hf O O Hf O O O Hf O O O O Hf O Hf Hf O O O Hf O Hf O Hf O Hf O O Hf O O O O O O O O O O Hf Hf O Hf O Hf O O Hf O O O O O O O Tc O O O O O Tc O Tc O Tc O O O Tc O O O Tc O O O O O O O O Tc O Tc Tc Tc Tc O O O O O O O O O O O Tc O O O", "tags": "000101100101110000010110110111000110101010011011010010101100001101010001111121112211212122222212221121112121221222111212111222212112112122122112111111111111111111111111111111111111111111111111111111", "positions_angstrom": [[5.747, 2.725, 7.51], [1.735, 3.892, 5.541], [0.318, 4.396, 7.688], [6.276, 3.044, 8.99], [6.294, 5.914, 7.37], [4.786, 3.71, 11.457], [1.45, 3.893, 9.943], [0.259, 4.372, 6.061], [9.318, 0.576, 5.28], [8.229, 5.535, 12.073], [5.131, 6.697, 5.274], [9.836, 8.781, 11.132], [0.641, 5.035, 9.125], [0.662, 2.233, 11.866], [8.843, 1.992, 5.94], [10.344, 5.91, 5.657], [7.461, 5.685, 8.472], [9.013, 8.357, 5.92], [1.593, 8.544, 7.644], [6.725, 8.971, 10.957], [6.5, 4.325, 5.319], [5.707, 8.948, 9.672], [10.16, 10.172, 11.951], [5.953, 2.95, 5.921], [1.63, 7.998, 9.15], [6.454, 7.662, 11.916], [3.918, 0.04, 8.507], [9.83, 5.426, 10.025], [9.796, 5.775, 11.629], [4.296, 8.961, 8.875], [9.634, 3.344, 5.45], [9.035, 6.769, 6.122], [1.346, 0.962, 8.312], [1.497, 3.626, 11.542], [5.704, 2.466, 12.061], [6.416, 5.857, 5.741], [0.409, 8.69, 9.927], [2.049, 9.017, 6.161], [6.822, 1.76, 9.809], [10.226, 0.905, 8.343], [7.008, 6.332, 9.87], [4.352, 7.884, 7.613], [3.193, 3.701, 6.27], [1.53, 6.385, 9.066], [6.798, 6.117, 11.48], [0.735, 9.336, 5.304], [3.062, 8.418, 9.801], [5.564, 5.111, 11.873], [9.304, 1.963, 7.509], [6.865, 1.474, 11.422], [8.743, 6.346, 7.694], [9.842, 10.011, 7.616], [3.155, 3.628, 11.868], [4.4, 3.028, 5.356], [8.314, 8.894, 10.554], [3.531, 5.275, 6.751], [4.998, 3.633, 9.834], [3.787, 10.26, 24.201], [7.236, 1.981, 5.605], [2.794, 10.474, 6.269], [9.833, 9.723, 6.016], [7.792, 6.409, 5.166], [9.908, 1.231, 11.468], [8.411, 1.739, 11.94], [3.943, 6.858, 6.377], [9.802, 1.118, 9.862], [7.516, 4.09, 8.789], [10.063, 7.363, 11.923], [2.828, 7.73, 5.563], [3.059, 2.506, 7.392], [2.815, 0.906, 7.621], [6.495, 10.409, 11.696], [2.149, 2.62, 25.991], [4.0, 7.778, 24.159], [9.262, 10.492, 26.007], [9.156, 7.857, 26.176], [0.507, 5.48, 29.403], [1.007, 9.911, 19.43], [9.301, 8.993, 24.49], [0.413, 1.113, 25.746], [2.258, 8.145, 28.299], [7.506, 5.481, 29.403], [9.486, 4.528, 22.641], [3.999, 2.583, 24.391], [7.507, 6.733, 27.82], [7.765, 1.73, 21.354], [9.256, 8.144, 28.301], [2.315, 7.812, 26.189], [7.504, 4.009, 28.016], [5.753, 2.894, 28.305], [0.505, 9.26, 28.016], [9.254, 4.333, 29.831], [7.507, 0.229, 29.409], [7.504, 1.483, 27.828], [0.495, 7.563, 24.324], [0.506, 0.228, 29.41], [5.76, 9.582, 29.831], [2.256, 4.331, 29.833], [2.219, 8.984, 24.523], [0.645, 4.392, 24.794], [7.509, 9.262, 28.012], [10.279, 2.01, 20.998], [9.157, 3.774, 24.445], [2.177, 0.047, 26.069], [5.751, 1.525, 29.782], [7.494, 2.474, 24.312], [2.254, 6.773, 29.771], [8.303, 5.983, 22.279], [5.756, 6.776, 29.773], [4.005, 5.481, 29.401], [5.559, 9.265, 24.251], [4.002, 4.008, 28.013], [9.254, 9.58, 29.834], [9.257, 1.523, 29.782], [0.542, 6.227, 25.781], [10.312, 2.008, 23.842], [5.798, 3.756, 24.521], [2.253, 1.521, 29.784], [7.516, 6.489, 25.634], [5.753, 4.335, 29.827], [4.112, 6.512, 25.68], [7.996, 7.442, 23.844], [4.004, 4.967, 24.135], [2.254, 2.891, 28.308], [0.505, 6.732, 27.818], [4.006, 6.734, 27.818], [2.258, 9.579, 29.829], [5.241, 1.499, 20.331], [9.258, 6.774, 29.775], [5.722, 0.658, 22.927], [5.66, 0.08, 25.882], [0.506, 1.481, 27.826], [1.34, 7.211, 19.988], [9.007, 3.444, 18.389], [9.254, 2.893, 28.307], [3.911, 1.111, 25.762], [4.003, 1.482, 27.826], [5.759, 8.145, 28.299], [9.176, 5.315, 25.858], [4.008, 0.228, 29.409], [4.01, 9.261, 28.015], [9.322, 2.538, 26.195], [7.483, 1.062, 25.741], [0.506, 4.008, 28.016], [6.228, 6.087, 21.799], [2.633, 1.758, 19.576], [5.71, 8.747, 22.169], [8.298, 5.517, 20.281], [2.004, 3.471, 22.985], [7.559, 5.614, 17.524], [8.924, 9.13, 18.017], [1.932, 8.606, 22.361], [3.102, 6.23, 13.439], [2.431, 5.324, 25.878], [0.385, 5.176, 17.303], [3.817, 4.203, 20.573], [2.229, 6.041, 14.86], [9.233, 8.94, 14.276], [5.364, 7.423, 21.076], [1.634, 5.827, 22.296], [7.825, 4.582, 18.825], [5.768, 2.585, 26.205], [3.75, 6.985, 20.976], [3.686, 9.583, 19.995], [0.439, 3.82, 16.314], [6.388, 3.761, 19.171], [0.872, 2.414, 17.154], [9.489, 3.665, 15.496], [1.076, 7.26, 21.636], [5.74, 3.41, 22.399], [0.529, 10.134, 24.262], [7.526, 9.974, 24.336], [10.272, 9.666, 16.834], [9.572, 10.138, 22.194], [9.804, 7.341, 21.827], [6.004, 7.705, 19.55], [1.433, 9.591, 14.45], [0.098, 1.021, 22.297], [7.415, 5.018, 24.042], [2.566, 10.485, 19.116], [2.741, 3.605, 19.438], [10.384, 9.928, 15.0], [2.524, 3.861, 24.498], [0.806, 6.941, 14.8], [10.035, 1.037, 14.636], [5.784, 5.324, 25.899], [2.883, 10.313, 17.481], [3.227, 4.08, 17.894], [8.563, 10.306, 19.161], [0.538, 4.834, 12.228], [1.776, 4.232, 15.074], [5.865, 7.9, 25.963], [9.343, 7.707, 18.803], [1.734, 0.665, 22.092], [6.127, 1.823, 21.724], [3.16, 6.563, 16.152], [1.235, 4.259, 19.767], [7.557, 8.849, 17.09]]}, "structure_after_r2SCAN": {"cell_angstrom": [10.5, 10.5, 35.0], "elements": "O O O Si O Si O Si O O O Si Si O Si O Si O O Si O O O Si Si O O O Si Si O Si O Si O Si O Si O Si O O Si O Si O O O O Si O O O O O O O O O O Si O Si O Si O O O O O Si O O O O O Hf O Hf Hf Hf Hf O O O O Hf O O Hf O O Hf O O Hf O O Hf O O O Hf O O O O Hf O Hf Hf O O O Hf O Hf O Hf O Hf O O Hf O O O O O O O O O O Hf Hf O Hf O Hf O O Hf O O O O O O O Tc O O O O O Tc O Tc O Tc O O O Tc O O O Tc O O O O O O O O Tc O Tc Tc Tc Tc O O O O O O O O O O O Tc O O O", "tags": "000101100101110000010110110111000110101010011011010010101100001101010001111121112211212122222212221121112121221222111212111222212112112122122112111111111111111111111111111111111111111111111111111111", "positions_angstrom": [[5.747, 2.725, 7.51], [1.735, 3.892, 5.541], [0.318, 4.396, 7.688], [6.274, 3.048, 8.989], [6.294, 5.914, 7.37], [4.772, 3.712, 11.45], [1.42, 3.887, 9.946], [0.259, 4.372, 6.061], [9.318, 0.576, 5.28], [8.202, 5.526, 12.067], [5.131, 6.697, 5.274], [9.827, 8.772, 11.13], [0.63, 5.039, 9.124], [0.652, 2.209, 11.874], [8.843, 1.992, 5.94], [10.344, 5.91, 5.657], [7.461, 5.685, 8.472], [9.013, 8.357, 5.92], [1.593, 8.544, 7.644], [6.721, 8.97, 10.947], [6.5, 4.325, 5.319], [5.706, 8.949, 9.666], [10.129, 10.155, 11.982], [5.953, 2.95, 5.921], [1.63, 7.998, 9.15], [6.444, 7.666, 11.912], [3.918, 0.04, 8.507], [9.816, 5.433, 10.018], [9.766, 5.769, 11.621], [4.294, 8.962, 8.87], [9.634, 3.344, 5.45], [9.035, 6.769, 6.122], [1.346, 0.962, 8.312], [1.472, 3.613, 11.538], [5.697, 2.47, 12.053], [6.416, 5.857, 5.741], [0.414, 8.692, 9.938], [2.049, 9.017, 6.161], [6.821, 1.762, 9.806], [10.226, 0.905, 8.343], [7.001, 6.33, 9.869], [4.352, 7.884, 7.613], [3.193, 3.701, 6.27], [1.523, 6.385, 9.068], [6.776, 6.12, 11.475], [0.735, 9.336, 5.304], [3.063, 8.413, 9.798], [5.534, 5.12, 11.866], [9.304, 1.963, 7.509], [6.856, 1.474, 11.416], [8.743, 6.346, 7.694], [9.842, 10.011, 7.616], [3.135, 3.628, 11.862], [4.4, 3.028, 5.356], [8.309, 8.887, 10.546], [3.531, 5.275, 6.751], [4.994, 3.632, 9.831], [3.677, 9.406, 25.012], [7.236, 1.981, 5.605], [2.794, 10.474, 6.269], [9.833, 9.723, 6.016], [7.792, 6.409, 5.166], [9.894, 1.209, 11.469], [8.404, 1.732, 11.944], [3.943, 6.858, 6.377], [9.801, 1.093, 9.866], [7.516, 4.09, 8.789], [10.041, 7.355, 11.928], [2.828, 7.73, 5.563], [3.059, 2.506, 7.392], [2.815, 0.906, 7.621], [6.494, 10.408, 11.689], [2.043, 1.742, 26.797], [3.927, 6.913, 24.988], [9.183, 9.598, 26.814], [9.114, 6.957, 26.988], [0.431, 4.578, 30.228], [0.379, 9.581, 19.726], [9.212, 8.121, 25.278], [0.322, 0.218, 26.56], [2.182, 7.242, 29.123], [7.429, 4.579, 30.228], [9.478, 3.73, 23.529], [3.875, 1.747, 25.242], [7.431, 5.831, 28.644], [7.207, 0.761, 21.71], [9.18, 7.242, 29.126], [2.222, 6.932, 27.007], [7.428, 3.107, 28.84], [5.677, 1.991, 29.13], [0.429, 8.357, 28.84], [9.178, 3.431, 30.655], [7.431, -0.674, 30.234], [7.428, 0.58, 28.652], [0.431, 6.668, 25.13], [0.43, -0.675, 30.234], [5.684, 8.679, 30.655], [2.18, 3.429, 30.657], [2.125, 8.113, 25.322], [0.621, 3.534, 25.612], [7.432, 8.36, 28.836], [9.765, 1.251, 21.941], [9.059, 2.895, 25.264], [2.085, -0.835, 26.896], [5.675, 0.623, 30.606], [7.424, 1.605, 25.132], [2.178, 5.871, 30.595], [8.246, 5.123, 23.074], [5.68, 5.874, 30.598], [3.928, 4.578, 30.226], [5.461, 8.42, 25.059], [3.926, 3.105, 28.838], [9.178, 8.677, 30.658], [9.181, 0.621, 30.606], [0.45, 5.395, 26.616], [10.264, 1.164, 24.677], [5.719, 2.871, 25.318], [2.177, 0.619, 30.608], [7.437, 5.604, 26.446], [5.677, 3.433, 30.652], [4.045, 5.659, 26.512], [7.908, 6.568, 24.676], [3.866, 4.136, 24.937], [2.178, 1.988, 29.132], [0.429, 5.83, 28.642], [3.93, 5.831, 28.642], [2.182, 8.676, 30.653], [4.475, 0.606, 21.443], [9.182, 5.872, 30.6], [5.659, -0.12, 23.867], [5.552, -0.802, 26.713], [0.43, 0.578, 28.65], [1.155, 6.688, 20.691], [8.541, 2.509, 19.203], [9.178, 1.99, 29.131], [3.815, 0.224, 26.579], [3.927, 0.58, 28.65], [5.682, 7.242, 29.123], [9.11, 4.428, 26.668], [3.932, -0.674, 30.233], [3.934, 8.358, 28.839], [9.252, 1.653, 27.016], [7.389, 0.176, 26.564], [0.43, 3.105, 28.84], [6.132, 5.32, 22.647], [2.413, 1.166, 19.672], [5.585, 7.999, 22.973], [8.214, 4.628, 21.13], [1.977, 2.659, 23.798], [7.272, 4.813, 18.434], [8.469, 8.412, 18.194], [1.842, 7.785, 23.178], [2.442, 6.075, 14.001], [2.358, 4.446, 26.765], [-0.229, 4.666, 18.034], [3.346, 3.384, 21.238], [1.369, 5.865, 15.27], [8.766, 8.911, 14.264], [5.352, 6.668, 21.847], [1.572, 5.027, 22.807], [7.514, 3.744, 19.71], [5.695, 1.695, 27.009], [3.741, 6.33, 21.568], [3.025, 8.886, 19.952], [-0.061, 3.417, 16.922], [6.017, 3.096, 20.177], [0.533, 2.019, 17.673], [8.95, 3.149, 16.208], [0.969, 6.512, 22.339], [5.6, 2.584, 23.226], [0.452, 9.271, 25.038], [7.422, 9.081, 25.209], [9.743, 9.057, 16.97], [9.288, 9.307, 23.115], [9.703, 6.54, 22.657], [6.129, 7.004, 20.405], [1.012, 9.003, 14.658], [-0.169, 0.191, 23.085], [7.332, 4.135, 24.852], [1.948, 9.937, 19.207], [2.295, 3.004, 19.988], [10.013, 9.556, 15.192], [2.425, 3.042, 25.352], [-0.19, 6.429, 14.892], [9.972, 0.74, 15.062], [5.692, 4.436, 26.691], [2.048, 9.732, 17.546], [2.722, 3.898, 18.614], [7.905, 9.637, 19.196], [0.488, 4.801, 12.228], [1.178, 4.034, 15.65], [5.78, 7.008, 26.802], [9.113, 7.168, 19.128], [1.406, -0.148, 22.615], [5.738, 0.958, 22.509], [1.935, 6.678, 16.634], [0.747, 3.441, 20.475], [7.18, 7.826, 17.299]]}, "run_times": ["melt and quench of 2 cells with the learned potential PET-MAD, 64 runs (198 atoms): 2,517 to 8,341 s each on 4 vCPUs (AMD EPYC, Intel Xeon).", "r²SCAN relaxation, 91 runs (198 atoms): 390 to 1,770 s each on 16 vCPUs (AMD EPYC, Intel Xeon).", "HSE06 single point (198 atoms): 1,706 s on 16 vCPUs (AMD EPYC).", "r²SCAN relaxation, 2 runs (198 atoms): 1,779 to 1,845 s each on 16 vCPUs (AMD EPYC, Intel Xeon)."]}